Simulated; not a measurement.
{"formula": "La2Zn2O5", "space_group": "Pnma", "property": "surface energy and band edges", "of": {"face": "(0 1 0)", "terminations": ["half a plane of O, with Zn at 0.28 Å beneath it as cut", "half a plane of O, with La at 1.52 Å beneath it as cut"]}, "method": {"name": "r²SCAN on a slab, with HSE06 for the band edges that are marked so", "program": "dft", "known_error": "In our tests on ten faces, ionisation energies were on average 0.4 eV off in HSE06 and 0.8 in r²SCAN, and up to 1.1 and 1.7 too low (MgO), and seven faces' affinities 0.3 and 0.4 eV off on average, and up to 0.9 and 1.2; the surface energy is untested."}, "notes": ["The band edges are the crystal's own, and leave out the face's states in the gap, which either side may hold.", "The cut leaves half of one plane on each side, and a face that ends in a whole plane can have very different values.", "The cut breaks 25.4 La–O (2.40 to 3.13 Å) and 12.7 Zn–O (2.01 to 2.30 Å) bonds per nm², for the two new faces together.", "The slab's two sides differ, so its energy and stress are their means, and any pair of numbers is in the order of the terminations.", "The slab is bare and stoichiometric. A learned potential (PET-OMat) chose its cut and starting positions, from which r²SCAN relaxed it, with its middle held. A reconstruction may have been missed.", "The remaining notes are on the crystal's structure and ground state.", "The gap of an oxide of Zn, Cd, In or tetravalent Sn in r²SCAN is often half the real one."], "values": {"mean_surface_energy_J_per_m2": 1.19, "ionisation_energy_eV": [4.45, 4.35], "electron_affinity_eV": [2.18, 2.09], "ionisation_energy_hse06_eV": [5.15, 5.22], "electron_affinity_hse06_eV": [1.74, 1.82], "empty_surface_states_below_conduction_bottom_eV": 0.65, "mean_tensile_surface_stress_averaged_over_directions_N_per_m": 0.8, "outer_atoms_move_out_from_slab_middle_A": [{"O": -0.36}, {"O": -0.44}]}, "structure": {"cell": {"a": 5.545, "b": 15.868, "c": 5.682}, "sites": [["La", "8d", 0.0288, 0.1133, 0.4882], ["Zn", "4a", 0, 0, 0], ["Zn", "4c", 0.0439, 0.25, 0.9487], ["O", "4c", 0.399, 0.25, 0.8775], ["O", "8d", 0.0353, 0.6415, 0.9189], ["O", "8d", 0.2143, 0.5174, 0.2878]], "relaxed_in": "r²SCAN", "starting_structure": "a calculated one from the Alexandria database", "slab": {"atoms": 144, "thickness_A": 31.7, "surface_cell": {"a": 5.54, "b": 11.36, "gamma": 90.0}}}, "ground_state": {"method": "r²SCAN", "program": "dft", "energy_above_hull_meV_per_atom": 52, "magnetic_order": "none"}, "notes_on_the_results": {"notes": ["Another cut of this face gives 1.14 J/m², as the mean of its two sides."]}, "run_times": {"this_property": ["The learned potential PET-OMat, first guess at the structure, which DFT may not use (36 atoms): 12 s on 4 vCPUs (AMD EPYC).", "The learned potential PET-OMat, screening and relaxations of candidate slabs, 4 runs: from 2.1 min (at most 128 atoms, 1 face) to 9.4 min (at most 128 atoms, 12 faces) on 16 vCPUs, summing to 19 min.", "r²SCAN relaxation in a fixed cell, 5 runs (cell with vacuum): from 33 s (36 atoms, 9 k-points, 5 steps) to 4.0 min (72 atoms, 6 k-points, 7 steps) on 4 vCPUs, summing to 9.6 min.", "r²SCAN relaxation in a fixed cell, 5 runs (cell with vacuum): from 37 s (72 atoms, 9 k-points, 6 steps) to 2.6 min (108 atoms, 6 k-points, 9 steps) on 16 vCPUs, summing to 7.5 min.", "r²SCAN single point, 12 runs: from 21 s (36 atoms, 16 k-points, cell with vacuum) to 2.4 min (72 atoms, 8 k-points, cell with vacuum) on 4 vCPUs, summing to 12 min.", "r²SCAN single point, 9 runs (cell with vacuum): from 14 s (72 atoms, 3 k-points) to 99 s (144 atoms, 8 k-points) on 16 vCPUs, summing to 7.8 min.", "r²SCAN single point with band energies, 5 runs (cell with vacuum): from 2.1 min (72 atoms, 16 k-points, bands at 28 k-points) to 5.2 min (144 atoms, 8 k-points, bands at 18 k-points) on 16 vCPUs, summing to 19 min.", "r²SCAN single point with band energies (36 atoms, 18 k-points, bands at 1 k-point): 18 s on 4 vCPUs (AMD EPYC).", "HSE06 single point, 6 runs: from 19 s (36 atoms, 18 k-points) to 3.0 min (72 atoms, 6 k-points, cell with vacuum) on 16 vCPUs, summing to 11 min.", "Together these used 18 vCPU-hours.", "These runs were for 5 cuts of its faces together."]}}